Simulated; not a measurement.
{"formula": "V4CoIr4", "space_group": "I4/mmm", "property": "relaxed structure and formation energy", "method": {"name": "r²SCAN", "program": "dft", "known_error": "On alloys and other crystals with few anions or none in our tests, it missed measured formation enthalpies by 0.05 eV per atom and volumes by 1.5% on average. Its competing phases and elements may have used any of our builds. Put on one zero, their energies agreed within 0.13 meV per atom in nine of ten, but about one magnetic run in fifty ended in another state."}, "notes": ["A learned potential took the relaxation's first steps, and DFT finished it. No distortion of lower symmetry was looked for, except any that an order of spins or orbitals brings, so the crystal may be unstable against one.", "The values with spin–orbit coupling rest on a further run, with no atom moved. All the others leave it out.", "The hull is built from a list of measured and predicted phases of these elements, in the same method. Most of those were relaxed by a learned potential and then loosely by DFT, which in a few left the potential's cell as it was.", "In our tests the cohesive energies of 22 transition metals missed by 0.4 eV per atom on average, and a compound carries its elements' errors in proportion.", "The states at the Fermi level are averaged over about 0.1 eV.", "The formation energy is relative to bcc V, ferromagnetic fcc Co (lower in r²SCAN than its usual form) and fcc Ir.", "Our list of phases has no other structure of this formula, so none was compared.", "r²SCAN puts the magnetic metals Cr, Fe and Co too low in energy beside many of their compounds, so one that has been made can seem unstable, most of all where that element is among its competing phases. In our tests, the formation energies of CoSb, Co₂P, Zr₂Co, HfCo₂, FeGe, FeSi and Cr₃Si lay about 0.1 to 0.2 eV per atom above measured ones, but those of Pt's alloys with Cr or Fe (CrPt₃, FePt, FePt₃ and Fe₃Pt) lay about as far below."], "values": {"formation_energy_eV_per_atom": -0.416, "energy_above_hull_meV_per_atom": 122, "cohesive_energy_eV_per_atom": 6.18, "band_gap_eV": 0.0, "states_at_fermi_level_per_eV_per_atom": 0.72, "unenhanced_sommerfeld_coefficient_mJ_per_K2_per_mol_of_atoms": 1.7, "density_g_per_cm3": 14.26, "volume_Å3_per_atom": 13.35, "magnetic_order": "none", "formation_energy_with_spin_orbit_eV_per_atom": -0.419, "band_gap_with_spin_orbit_eV": 0.0, "states_at_fermi_level_with_spin_orbit_per_eV_per_atom": 0.73, "dimensions_of_bonding": 3, "is_polar": false, "nearest_neighbours_Å": {"V–Co": 2.59, "V–Ir": 2.59}, "neighbours": {"V": "1 Co at 2.59 Å, 6 Ir (4 at 2.59 and 2 at 2.73 Å) and 5 V (4 at 2.76 and 1 at 2.92 Å) [cuboctahedron]", "Co": "4 V at 2.59 Å and 8 Ir at 2.62 Å [cuboctahedron]", "Ir": "6 V (4 at 2.59 and 2 at 2.73 Å), 2 Co at 2.62 Å and 4 Ir (2 at 2.65 and 2 at 2.69 Å) [cuboctahedron]"}, "shortest_distances_of_other_pairs_Å": {"Co–Co": 3.66}, "lowest_mixture_of_other_formulas": [{"formula": "VIr", "space_group": "Cmmm", "share_of_atoms": 0.889, "formation_energy_eV_per_atom": -0.605, "structure_is_from": "the Materials Project"}, {"formula": "Co", "share_of_atoms": 0.111}], "energy_above_that_mixture_meV_per_atom": 122}, "structure": {"cell": {"a": 8.1, "c": 3.663}, "sites": [["V", "8i", 0.3196, 0, 0], ["Co", "2a", 0, 0, 0], ["Ir", "8h", 0.3363, 0.3363, 0]], "relaxed_in": "r²SCAN", "before_relaxation": {"source": "a calculated one from the Alexandria database", "space_group": "I4/mmm", "cell": {"a": 8.148, "c": 3.702}, "sites": [["V", "8i", 0.3199, 0, 0], ["Co", "2a", 0, 0, 0], ["Ir", "8h", 0.3362, 0.3362, 0]]}}, "notes_on_the_results": {"notes": ["No lower state came from starting with parallel or opposed spins."]}, "run_times": {"relaxation_and_ground_state": ["The learned potential PET-OMat, first guess at the structure, which DFT may not use (9 atoms): 9 s on 4 vCPUs (AMD EPYC).", "r²SCAN single point, 12 runs: from 8 s (9 atoms, 360 k-points, light settings) to 90 s (18 atoms, 160 k-points, spin-polarised, light settings) on 4 vCPUs (Intel Xeon), summing to 6.9 min.", "r²SCAN single point, 3 runs (18 atoms, spin-polarised, light settings): from 25 s (180 k-points) to 54 s (160 k-points) on 16 vCPUs, summing to 1.9 min.", "r²SCAN relaxation (9 atoms, 320 k-points, 6 steps): 26 s on 4 vCPUs (Intel Xeon).", "r²SCAN single point with band energies (9 atoms, 375 k-points, bands at 229 k-points): 6 s on 16 vCPUs (AMD EPYC).", "r²SCAN single point with density of states (9 atoms, 192 k-points, 1,536-point k-mesh for the density of states): 27 s on 4 vCPUs (Intel Xeon).", "r²SCAN+SOC single point with density of states (9 atoms, 192 k-points, 1,536-point k-mesh for the density of states): 36 s on 16 vCPUs (Intel Xeon).", "Together these used 73 vCPU-minutes."]}}